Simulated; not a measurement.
{"formula": "Hf3Zr3NiBi2", "space_group": "P-62m", "property": "plasma frequency and Fermi velocity", "method": {"name": "r²SCAN", "program": "The DFT code and BoltzTraP2 26.3.1", "known_error": "In our tests on 28 metals, its plasma frequencies missed the measured ones by 13% in the median and were mostly too high, most of all in the magnets Fe and FeSn, at 1.7 and 2.6 times the measured."}, "notes": ["BoltzTraP2 interpolated the bands from 120 irreducible k-points. The sums over the Fermi surface are at 300 K, without spin–orbit coupling. The plasma frequency is Drude's, unscreened. All electrons are taken to have one mean free path λ, which isn't calculated. Correlations that make electrons heavier are left out."], "caution": "Some of these results are doubtful; see the notes after them.", "structure": {"cell": {"a": 7.815, "c": 3.699}, "sites": [["Hf", "3f", 0.2327, 0, 0], ["Zr", "3g", 0.6058, 0, 0.5], ["Ni", "1b", 0, 0, 0.5], ["Bi", "2c", "1/3", "2/3", 0]], "relaxed_in": "r²SCAN", "starting_structure": "a calculated one from the Open Quantum Materials Database"}, "values": {"plasma_frequency_eV": 3.09, "rms_fermi_velocity_1e5_m_per_s": 3.56, "resistivity_times_mean_free_path_1e-16_ohm_m2": 18.8, "lowest_plasma_frequency_eV": 1.34, "highest_plasma_frequency_eV": 5.01, "resistivity_times_mean_free_path_along_best_axis_1e-16_ohm_m2": 7.24, "resistivity_times_mean_free_path_along_worst_axis_1e-16_ohm_m2": 93.8}, "ground_state": {"method": "r²SCAN", "program": "dft", "energy_above_hull_meV_per_atom": 0, "magnetic_order": "none"}, "notes_on_the_results": {"notes": ["The plasma frequency is 1.34 eV in the ab plane and 5.01 along c, with a root mean square of 3.09. On their own k-mesh, these sums have 0.63 states per eV and atom at the Fermi level.", "The resistivity times λ is 93.8 × 10⁻¹⁶ Ω m² in the ab plane and 7.24 along c, with a harmonic mean of 18.8.", "Its free electrons move almost only along one direction. Such a metal often opens a gap by a Peierls distortion, which needs a larger cell or less symmetry than the relaxation allows."]}, "run_times": {"this_property": ["r²SCAN single point with band energies (9 atoms, 275 k-points, bands at 49 k-points): 30 s on 4 vCPUs (AMD EPYC).", "r²SCAN single point with band energies, 2 runs (9 atoms, 275 k-points): 14 s (bands at 120 k-points) and 33 s (bands at 320 k-points) on 16 vCPUs (AMD EPYC).", "BoltzTraP2, band interpolation and Boltzmann transport, 2 runs (9 atoms, 8 bands): 5 s (49 irreducible k-points) and 5 s (120 irreducible k-points) on 4 vCPUs (AMD EPYC).", "Together these used 15 vCPU-minutes."]}}